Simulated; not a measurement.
{"formula": "InSbS4", "space_group": "Imma", "property": "refractive index and optical absorption", "method": {"name": "r²SCAN by independent particles, moved to HSE06's gap, without excitons, local fields, phonons or spin–orbit coupling", "program": "dft", "known_error": "In our tests on 54 crystals with direct gaps over 1.2 eV, it missed the refractive index measured below the gap by 3% on average, while Abbe numbers were about a quarter too high, and absorption near the edge was often only half the measured."}, "caution": "Some of these results are doubtful; see the notes after them.", "values": {"refractive_index_at_long_wavelengths": 2.61, "electronic_permittivity": 6.81, "refractive_index_at_589_nm": 2.86, "refractive_index_at_589_nm_by_polarisation": {"along a": 2.89, "along b": 2.77, "along c": 2.93}, "birefringence_at_long_wavelengths": 0.106, "birefringence_at_589_nm": 0.165, "abbe_number": null, "onset_of_direct_absorption_at_1_per_μm_eV": 1.83, "onset_above_band_gap_eV": 0.95, "onset_of_direct_absorption_at_10_per_μm_eV": 3.45, "direct_absorption_at_589_nm_per_μm": 3.2, "efficiency_of_an_ideal_solar_cell_0.5_μm_thick_by_direct_absorption_percent": 12.7}, "structure": {"cell": {"a": 7.284, "b": 7.559, "c": 10.475}, "sites": [["In", "4a", 0, 0, 0], ["Sb", "4c", 0.25, 0.25, 0.25], ["S", "8h", 0, 0.0116, 0.2543], ["S", "8i", 0.249, 0.25, 0.0126]], "relaxed_in": "r²SCAN", "starting_structure": "a calculated one from the Alexandria database"}, "ground_state": {"method": "r²SCAN", "program": "dft", "energy_above_hull_meV_per_atom": 73, "magnetic_order": "none"}, "notes_on_the_results": {"notes": ["Every transition is moved up by 0.62 eV, which makes the least direct gap 0.97 eV, as in HSE06. The band gap in HSE06 is 0.88 eV, and without phonons nothing is absorbed between the two.", "The transition across r²SCAN's least direct gap, at Γ, is forbidden or nearly so: its Kane energy 2|p|²/m is under 0.01 eV. The first transition at that point whose mean Kane energy is 1 eV or more lies 1.03 eV higher.", "Direct absorption that is under 1 per μm, but can still matter in a thick piece, begins at the least direct gap of 0.97 eV.", "Some polarisation reaches 1 per μm at 1.54 eV, and at 1.97 eV all of them do, a spread of 0.44 eV. By axis, it is first reached at 1.54 eV along a, 1.97 eV along b and 1.77 eV along c. In between, the strongest absorption falls back to 1.3 per μm, at 1.80 eV.", "Up to 8 eV, the mean ε₂, smoothed, has a peak of 14 at 6.2 eV.", "Light of 589 nm lies above the direct gap, so the index there is the real part of a complex one, which we haven't tested and which can change fast with the wavelength. The mean index rises by 0.0530 from 656 to 486 nm, for an Abbe number of 35.1, which doesn't count, since the crystal absorbs at or near those wavelengths.", "Sunlight (AM1.5G) offers 52.1 mA/cm² above the band gap of 0.88 eV, of which a film 500 nm thick on a mirror, with no reflection at its front, absorbs 24.0 by direct transitions. With only the radiative loss of a perfect absorber with that gap, a film's efficiency would be 12.7%. That is as uncertain as the absorption near the edge.", "The shift exceeds the gap that it corrects, so the strength of the absorption near the edge is uncertain. If p, d or f levels of Sb form a band edge, spin–orbit coupling mixes them, which can brighten a weak or forbidden transition, though not one that parity forbids, and can shrink the spread between polarisations.", "The onsets share the error of HSE06's gap. In our tests on 27 semiconductors to which it gave under 1 eV, HSE06 missed the measured gap by 0.2 eV on average.", "The remaining notes are on the crystal's structure and ground state.", "In r²SCAN, a gap as narrow as this crystal's is often half the real one, or less."]}, "run_times": {"this_property": ["HSE06 single point (12 atoms, 4×4×4 k-mesh): 21 s on 16 vCPUs (AMD EPYC).", "HSE06 single point with band energies (12 atoms, 4×4×4 k-mesh, bands at 4 k-points): 33 s on 16 vCPUs (AMD EPYC).", "r²SCAN single point with independent-particle optics, 2 runs (12 atoms, 5×5×5 k-mesh): 15 s (1 k-point for the optics, 16 empty bands) and 5.5 min (54 empty bands) on 4 vCPUs (AMD EPYC).", "Together these used 37 vCPU-minutes."]}}